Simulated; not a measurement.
{"formula": "Tl2Ti4O9", "space_group": "C2/m", "property": "electronic permittivity and Born charges", "method": {"name": "HSE06 perturbation theory, with the ions held, on the structure from r²SCAN", "program": "dft", "known_error": "In our tests of HSE06 on 19 crystals without moments, the electronic permittivity was typically 2% from the measured one, and at worst 35% too low."}, "notes": ["The indices and the reflectance, at normal incidence, hold well below the gap and above the vibrations, and the polarisability is by Clausius and Mossotti's relation. A single permittivity is a mean over directions, and the single index and the reflectance follow from the mean electronic permittivity. The principal indices are listed lowest first, and the birefringence is their spread.", "Tensors have x along a and y in the plane of a and b, and a Born tensor is that of the atom at its site's listed position, with a row for each direction of the field. An element's sites are numbered in the structure's order.", "The structure's stability wasn't tested in HSE06.", "The values leave out spin–orbit coupling.", "The remaining notes are on the crystal's structure and ground state.", "In a wide-gap oxide of Ti, V, Nb, Ta, Mo or W, the gap in r²SCAN is typically 0 to 15% below the measured edge of absorption, by our tests."], "values": {"electronic_permittivity": 4.83, "refractive_index": 2.2, "principal_refractive_indices": [2.153, 2.177, 2.261], "birefringence": 0.108, "reflectance_below_the_gap": 0.14, "electronic_polarisability_Å3_per_formula_unit": 28.1, "electronic_permittivity_tensor": [[4.74, 0, -0.2], [0, 4.74, 0], [-0.2, 0, 5.01]], "born_charges_e": [{"site": "Tl1", "mean": 1.9, "tensor": [[2.2, 0, 0.71], [0, 2.04, 0], [0.45, 0, 1.46]]}, {"site": "Tl2", "mean": 1.97, "tensor": [[2.05, 0, -0.12], [0, 2.02, 0], [0.32, 0, 1.83]]}, {"site": "Ti1", "mean": 5.17, "tensor": [[4.94, 0, 0.53], [0, 5.45, 0], [-0.44, 0, 5.12]]}, {"site": "Ti2", "mean": 5.19, "tensor": [[4.15, 0, -0.87], [0, 5.25, 0], [-1.44, 0, 6.17]]}, {"site": "Ti3", "mean": 5.16, "tensor": [[4.36, 0, -1.33], [0, 5.1, 0], [-1.46, 0, 6.02]]}, {"site": "Ti4", "mean": 4.91, "tensor": [[4.55, 0, -0.63], [0, 4.96, 0], [0.21, 0, 5.21]]}, {"site": "O1", "mean": -2.75, "tensor": [[-2.64, 0, 0.33], [0, -4.24, 0], [0.4, 0, -1.36]]}, {"site": "O2", "mean": -2.69, "tensor": [[-1.89, 0, 0.01], [0, -4.27, 0], [0.22, 0, -1.9]]}, {"site": "O3", "mean": -2.75, "tensor": [[-1.78, 0, 0.01], [0, -4.38, 0], [0.11, 0, -2.09]]}, {"site": "O4", "mean": -2.79, "tensor": [[-1.79, 0, -0.05], [0, -4.52, 0], [-0.02, 0, -2.05]]}, {"site": "O5", "mean": -2.68, "tensor": [[-1.92, 0, -1.08], [0, -1.34, 0], [-1.28, 0, -4.77]]}, {"site": "O6", "mean": -2.76, "tensor": [[-2.19, 0, 0.32], [0, -1.5, 0], [0.41, 0, -4.59]]}, {"site": "O7", "mean": -2.77, "tensor": [[-2.68, 0, 0.73], [0, -1.29, 0], [1.02, 0, -4.32]]}, {"site": "O8", "mean": -2.69, "tensor": [[-3.68, 0, 1.05], [0, -1.62, 0], [1.57, 0, -2.75]]}, {"site": "O9", "mean": -2.43, "tensor": [[-3.65, 0, 0.38], [0, -1.67, 0], [-0.05, 0, -1.98]]}]}, "structure": {"cell": {"a": 19.281, "b": 3.764, "c": 12.091, "beta": 106.79}, "sites": [["Tl", "4i", 0.0108, 0, 0.3211], ["Tl", "4i", 0.0836, 0, 0.086], ["Ti", "4i", 0.2545, 0, 0.8326], ["Ti", "4i", 0.2961, 0, 0.6033], ["Ti", "4i", 0.3349, 0, 0.377], ["Ti", "4i", 0.371, 0, 0.1376], ["O", "4i", 0.156, 0, 0.8561], ["O", "4i", 0.1948, 0, 0.6418], ["O", "4i", 0.2314, 0, 0.4222], ["O", "4i", 0.2672, 0, 0.2006], ["O", "4i", 0.3152, 0, 0.9727], ["O", "4i", 0.3342, 0, 0.7575], ["O", "4i", 0.372, 0, 0.5376], ["O", "4i", 0.4092, 0, 0.3177], ["O", "4i", 0.4571, 0, 0.1236]], "relaxed_in": "r²SCAN", "starting_structure": "a measured one from the Crystallography Open Database"}, "ground_state": {"method": "r²SCAN", "program": "dft", "energy_above_hull_meV_per_atom": 1, "magnetic_order": "none"}, "run_times": {"this_property": ["HSE06 single point (30 atoms, 10 k-points): 25 s on 16 vCPUs (AMD EPYC).", "HSE06 DFPT permittivity and Born charges with their ground state (30 atoms, 10 k-points, further k-points of its own for the field's response): 2.3 min on 16 vCPUs (AMD EPYC).", "Together these used 43 vCPU-minutes."]}}